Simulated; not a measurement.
{"film": "NiSi2", "face": "NiSi₂(111)", "precursor": "NiCp(NO)", "co_reactants": ["SiH4", "H2"], "abbreviations": {"CpH": "cyclopentadiene, C5H6", "Cp": "cyclopentadienyl, C5H5"}, "about": "A calculated cycle of thermal atomic layer deposition (ALD), in growth on one face of the film itself, so it says nothing of nucleation on another material. Its values are calculated, and use a measurement only where they say so. The precursor and the process may never have been tried, and volatility wasn't calculated. * marks an adsorbed species, (g) a gas and (s) a solid. Formulas show which atoms are joined, and no multiple bonds.", "caveat": "In rev-vdW-DF2's tests of this slab with Cl, CO and an adatom, a finer k-mesh than the energies' moved an energy of adsorption by up to 0.02 eV (2.5%), a wider cell (where the site was the same) by 0.009 eV (1.1%), and more held layers by 0.01 eV (1.2%), where the percentages are of those energies' mean size.", "series": ["Thermal ALD on NiSi₂(111) with SiH4 and then H2, in which the metal's precursor changes", "Thermal ALD on NiSi₂(111) from NiCp(NO), in which the co-reactant changes", "Thermal ALD from NiCp(NO) and SiH4 and then H2, in which the film or its face changes"], "conditions": "NiCp(NO) at 10 Pa for 2 s, then SiH4 at 100 Pa for 10 s, then H2 at 100 Pa for 10 s, each followed by 5 s in vacuum.", "method": {"slab": "The slab was cut from the crystal at rev-vdW-DF2's lattice (a = 5.437 Å), and is 10.9 Å thick, with its lowest 50% of atoms held and Si outermost. In rev-vdW-DF2 it had the lowest surface energy of 18 endings of 9 low-index faces that aren't polar, each in its smallest cell, at chemical potentials midway between those of the film's equilibria with its two neighbouring solids.", "dft": "Plane-wave PAW DFT in our DFT code. Each adsorbed fragment and each step was calculated alone on a slab about 11 to 14 Å wide. Learned potentials proposed poses and paths, and rev-vdW-DF2 gave the structures and the adsorbates' harmonic vibrations. r²SCAN+rVV10, optB88-vdW and RPBE are single points on those. optB88-vdW is close kin to rev-vdW-DF2, so their agreement shows little. RPBE has no dispersion, and can leave a molecule unbound on those structures, which acts as a false barrier to its landing, so its kinetics means little for bulky precursors.", "network": "The steps were listed by rule: the loss of each ligand, the scissions of small fragments, chosen transfers of H and of ligands, and the ways to volatile products. A step outside that list may be faster. A metal complex or silane that any of our cycles doses is taken only in the pose in which it lands, even where a step makes it on the face. Some have a form that is lower by 0.2 to about 2 eV, so such a step can be far too slow. A larger ligand breaks down only by the one or two routes that a rough search with the learned potential PET-MAD found easiest, and takes H in one order. That choice matters: for one Ru precursor, adding other cycles' carbon fragments cut the growth 7 to 600 times, and the precursor's own deposition thousands of times.", "rates": "Harmonic transition-state theory, on the adsorbates' own modes less a saddle's lowest, with those under 50 cm⁻¹ raised to that, and ideal gases with their full entropy. There's no tunnelling, and equivalent paths count once. Diffusion and a molecule's landing in its adsorbed state are assumed to have no barrier. An atom joins or leaves a solid, with no barrier, as a bare adatom. On a flat face a lone one usually lies well above the solid, so the last ligand may leave more easily at a real step or island. A metal atom can also do so with one of the face's O, as at a kink, and in a further run with one halogen. Either can give etching, which may or may not be real. Where DFT's layers of a compound film's own elements, or of Al or Zn, gather into islands, atoms also pass straight between those and the solids, which can speed etching as well as growth, though a step's values are a lone adatom's. Other atoms first have to leave theirs.", "simulation": "Our own mean-field rate equations, with 15 sites a nm² and nothing fitted to measurements, ran from the clean face for up to 100 cycles. Residues can go on building up for thousands, so even a growth that isn't marked as still changing may later fall, or stop. By-products never return, one with a metal, Si or B but no C or H leaves no faster than its vapour pressure in that functional allows (where it isn't also a reactant, and the calculated solids and 100 Pa of O2 can make it up; RPBE's is often many powers of ten above the others', and can give false etching), and the face keeps its structure. In a cycle, residues stay on top and block the face, and a solid that their chemical potentials favour is only noted. The precursor was also run by itself, on the steps that all its cycles on this face share, and once more with its metal's carbides, nitrides, oxides and phosphides free to grow and one atomic layer of the film within reach. Any carbon of its own can also become graphite, with no barrier, in a third such run, and in no other. In those three its own O, and its N except on a nitride, are crowded as its other fragments are. No other solid has a surface of its own, so the model can miss the growth of an oxide that ends a real window. The cycles ended sooner only where they repeated exactly, or were very slow to integrate. Any others are marked as still changing if their deposit varied by over 5% plus 0.005 atoms a nm² in the last 30, unless they swing. A swing's mean can depend on the time steps. The metal and each calculated compound of the film's two elements can grow, with no barrier to nucleation or to mixing, though a bare metal atom reaches a compound only through its pure solid, and one atomic layer of the earlier film can react in each cycle, or in the whole of a reactant's run by itself. Many windows rest on that depth. Si or B that nothing takes up stays adsorbed, so its dose limits itself by assumption. Bare foreign adatoms that are under 1e-20 a site name no solid, unless the face also holds islands of them, or bare carbon chains.", "crowding": "A fragment's binding weakens as in DFT's layers of it, or of one with the same two or more atoms other than H, and steeply beyond the densest, which a small cell can make too sharp for a large ligand. Any other, and NH3, is raised by the layer's spreading pressure times its van der Waals footprint, and if it's volatile by at most its binding. Any attraction in DFT's layers is left out, unless single atoms gather into islands. A gas with a calculated vapour pressure counts as volatile above 1e-4 Pa, a sharp switch that can itself start or stop the growth. Only this cycle's own layers lend their curves, so another cycle on this face may crowd the same fragment differently. A molecule that may lie on top of the layer takes almost no room, so one that evaporates slowly can pile up past a layer. A metal complex's saddle is raised as its reactants are, and any other by the mean of its two sides. There are no hydrogen bonds between unlike species, so NH3 and H2O are hindered too much. In 5678 of our rev-vdW-DF2 calculations of a fragment or a saddle in a layer of another, made after this rule was chosen, the mean rise was 0.52 eV, and 0.80 eV by this rule, whose mean error was 0.50 eV (77% of the rises' mean size). 40% of those layers were of O, CO, Cl or F, and 75% on pure metals. A full layer can jam, since a step's products need their whole size in it, which can give a false lack of growth. Growth can be very sensitive to those sizes: making one residue 7% smaller cut one cycle's a hundredfold, and giving fragments that differ only in H their own sizes, in place of one, moved some onsets by over 200 K, in several functionals alike. The model also assumes that H crowds only H, that bare metal atoms crowd only each other, that a co-reactant's own O, N, halogen, Si, B, Al or Zn species crowd only each other (but for O beside a halide or oxide precursor), and that all the rest crowd each other. In DFT's layers those groups do crowd each other. The assumption stands in for a real layer's defects and for reactions on top of it, so the groups' amounts can add up to more than a real face holds. One further run has a single group. Where a layer was calculated in two cells, and its lone fragment binds more strongly in the wider one than in the narrower, that gain is left out, as is any smaller repulsion."}, "checks_against_measurements": ["This model missed our pass mark against published processes (70% of each outcome right, and temperatures within 50 K, better than guessing their median and 75% in order). So did an earlier version, whose cases guided its changes. It ran at its own doses, on flat faces, and is fitted to no case, but wasn't built blind to any. Growth counted, self-limited or not, at any temperature that the paper tried, unless one foreign solid stayed favoured. The figures are rev-vdW-DF2's. Its new cases are too few for a pass. Of 6 processes that grew the metal, it grew it in 3, but all of those are just old cases with one more dose. In 6 that grew an oxide or a nitride, it grew no metal, but nothing else either. For 7 precursors, its temperatures of decomposition were a mean 219 K from the published ones (42% of the absolute temperature; +162 K with its sign), or 120 K (23%; +40 K) if their carbon can become graphite, against 85 K for guessing their median. Many of the published ones are only upper bounds, and one is disputed. On the old cases, which are no test of the changes, it grew the metal in 19 of the 24 that did (RPBE in 4, and rev-vdW-DF2 in 2 if every adsorbate crowds every other), and wrongly in 3 of the 11 that didn't. It was off by 78 K (16%; +58 K) in 18 lowest reported temperatures of growth, against 47 K for guessing, and by 267 K (50%; +255 K) in 8 of decomposition, or 126 K (24%; +37 K) with graphite, against 86 K. Temperatures outside 50 to 650 °C count as those ends, and without graphite 9 of the 15 precursors didn't decompose below 650 °C. Most of the processes that grew the metal burn the ligands of Ru, Rh or Ir, and none confirms the model's growth from a chloride, or of a silicide or an aluminide.", "Against the tabulated enthalpies of 26 whole reactions of 12 precursors (halides, carbonyls and RuO₄), for each molecule of precursor, the mean absolute error was 1.57 eV (47% of the mean size) in rev-vdW-DF2, 1.59 (47%) in r²SCAN+rVV10, 1.94 (57%) in optB88-vdW and 1.76 (52%) in RPBE. Every one was too far uphill in every method, so the methods' spread doesn't show this error. VASP repeated three of them in all but RPBE, and was a further 0.05 to 0.36 eV uphill (2% to 13% of the error). In rev-vdW-DF2, 93 differences between them of over 0.3 eV (5.1 on average) were 15% off, and 95% had the right sign. So rev-vdW-DF2 missed our pass mark (0.5 eV and 15%). For 3 that burn two precursors' ligands, the mean absolute error was 5.53 eV (8.9% of the mean size) in rev-vdW-DF2, 4.46 (7.1%) in r²SCAN+rVV10, 5.67 (9.1%) in optB88-vdW and 4.88 (7.8%) in RPBE. So rev-vdW-DF2 missed our pass mark (the same).", "Against 15 barriers of small molecules on Ru, Rh, Ir and NiAl, derived from measurements (three are those of functionals that match molecular beams, one of them RPBE), the mean absolute error was 0.41 eV (46% of the mean size) in rev-vdW-DF2, 0.50 (55%) in r²SCAN+rVV10, 0.35 (39%) in optB88-vdW and 0.16 (18%) in RPBE. On average rev-vdW-DF2 put the 7 from the gas 0.56 eV (77%) too low, the 5 splittings on the surface 0.29 eV (31%) too low and the 3 recombinations 0.28 eV (22%) too high. In rev-vdW-DF2, 29 differences between them of over 0.2 eV (0.87 on average) were 58% off, and 86% had the right sign. So rev-vdW-DF2 missed our pass mark (0.2 eV and 25%, with differences under 50% off and 85% right in sign). RPBE met it. Trends between faces are barely tested. No measured case had a halogen, a precursor or a large ligand, or was on Mo or a silicide.", "Against 9 binding energies of H, O and small molecules on Ru, Rh and Ir, derived from measurements, the mean absolute error was 0.33 eV (29% of the mean size) in rev-vdW-DF2, 0.49 (43%) in r²SCAN+rVV10, 0.33 (29%) in optB88-vdW and 0.29 (25%) in RPBE. In rev-vdW-DF2, all of them were too strong. RPBE's error is mostly that of NH₃ and two alkanes, which it binds too weakly or not at all. In rev-vdW-DF2, 7 differences between them of over 0.2 eV (0.61 on average) were 25% off, and 100% had the right sign. So rev-vdW-DF2 missed our pass mark (0.2 eV and 25%, with differences under 50% off and 85% right in sign). Trends between faces are barely tested. No measured case had a halogen, a precursor or a large ligand, or was on Mo or a compound."], "this_network": {"fragments": 75, "steps": {"with a saddle": 102, "with no saddle on their lowest proposed path": 3, "dropped, since a fragment of theirs falls apart by itself": 1}, "layers": 22}, "how_steps_are_given": "Each functional's list is the reaction energy and the barrier (electronic, in eV), and log10 of the rate constant per second at 200, 300 and 400 °C. All are for the bare face, and count from reactants that lie apart, so crowding changes them. A rate is the constant times each reactant's coverage, and a landing's is for one site at its dose's pressure. The bonds and the prefactor are rev-vdW-DF2's, and the prefactor goes with the electronic barrier at 300 °C. The lists of fastest steps rank only scissions, chosen transfers and desorption, and not additions or most other reverse steps, which may be faster.", "cycle": {"simulation": "rev-vdW-DF2's at 475 °C", "outcome": "self-limited growth, with solid SiO2 favoured", "its last cycle's balance for each Ni atom, to two figures, without traces but with side reactions, which an endless supply of gas can make huge": "NiCp(NO)(g) + 2 SiH4(g) → NiSi2(s) + 0.93 CpH(g) + 0.058 CH3CHCH2(g) + 0.079 C2H2(g) + H2(g) + 0.98 NH3(g) + 0.98 H2O(g)", "route": "One closed route along that cycle's net flows, for one unit of NiSi2. Others run beside it, so its net reaction needn't be the balance. On balance this route takes up no H2.", "net": {"reaction": "NiCp(NO)(g) + 2 SiH4(g) → NiSi2(s) + CpH(g) + H2(g) + NH3(g) + H2O(g)", "electronic energy, and free energy at 200, 300 and 400 °C with each gas at 1 bar, in eV": {"rev-vdW-DF2": [-4.63, -4.78, -4.9, -5.01], "r²SCAN+rVV10": [-5.06, -5.22, -5.33, -5.45], "optB88-vdW": [-4.27, -4.43, -4.54, -4.66], "RPBE": [-4.05, -4.21, -4.32, -4.44]}, "agreement": "The functionals agree on the sign at 300 °C, where they differ by up to 1.01 eV, or 21% of its mean size.", "by_other_methods": {"about": "Enthalpy at 298 K, partly from measurement. The gases and the solid's free atoms are in each method, in Gaussians, with rev-vdW-DF2's vibrations. The atoms condense by their elements' measured enthalpies of sublimation (CRC Handbook, 2000), and a compound forms from its elements in rev-vdW-DF2. It has no spin–orbit coupling, whose lowering of a heavy atom would put deposition further downhill. No rate or simulation uses it. Against the tabulated enthalpies of 12 reductions of gaseous halides and oxides by H₂, the mean absolute error was 0.46 eV (20% of the mean size) in ωB97M-V, 0.55 (23%) in ωB97M(2) and 0.35 (15%) in CCSD(T). So ωB97M-V missed our pass mark (0.5 eV and 15%). On the 26 reactions by which the slabs' methods were checked, the mean absolute error was 0.72 eV (21% of the mean size) in ωB97M-V, 0.85 (25%) in ωB97M(2) and 0.32 (9.4%) in CCSD(T). On the 3 that burn ligands, the mean absolute error was 1.68 eV (2.7% of the mean size) in ωB97M-V, 1.68 (2.7%) in ωB97M(2) and 0.32 (2.1%) in CCSD(T) (on the 1 that gave a value). No scored case had Rh or Ir. The double hybrid ωB97M(2) can break down on Ni and Co complexes: it gives 4.0 eV for Ni(CO)4 → Ni + 4 CO, over twice CCSD(T)'s 1.9. No scored case had Co.", "enthalpy_at_25_°C_eV": {"CCSD(T)": -4.75, "ωB97M-V": -5.94, "ωB97M(2)": -4.09}}}, "doses": [{"dose": "NiCp(NO)", "sum": "NiCp(NO)(g) + 2 Si* → NiSi2(s) + 1/2 CpH(g) + 1/2 cyclo[CCHCHCHCH]* + N* + O*", "steps": [{"step": "NiCp(NO)(g) → NiCp(NO)*", "rev-vdW-DF2": [-1.54, 0.0, 3.8, 3.8, 3.7], "r²SCAN+rVV10": [-1.83, 0.0, 3.8, 3.8, 3.7], "optB88-vdW": [-1.71, 0.0, 3.8, 3.8, 3.7], "RPBE": [-0.19, 0.0, 1.1, 0.9, 0.8]}, {"step": "NiCp(NO)* → Ni(Cp)* + NO*", "rev-vdW-DF2": [-0.44, 0.45, 8.6, 9.4, 10.0], "r²SCAN+rVV10": [-0.25, 0.51, 8.0, 9.0, 9.6], "optB88-vdW": [-0.45, 0.55, 7.6, 8.6, 9.3], "RPBE": [-0.32, 0.41, 9.0, 9.8, 10.3], "bonds_at_the_saddle": "Ni–N 2.25 Å", "log10_prefactor": 13.4}, {"step": "Ni(Cp)* → Ni* + (Cp)*", "rev-vdW-DF2": [0.28, 0.51, 7.8, 8.8, 9.4], "r²SCAN+rVV10": [0.31, 0.62, 6.7, 7.8, 8.6], "optB88-vdW": [0.23, 0.49, 8.0, 8.9, 9.5], "RPBE": [0.17, 0.51, 7.9, 8.8, 9.4], "bonds_at_the_saddle": "Ni–C 2.39 Å", "log10_prefactor": 13.2}, {"step": "(Cp)* → cyclo[CCHCHCHCH]* + H*", "times": "1/2", "rev-vdW-DF2": [0.08, 1.33, -0.6, 1.6, 3.2], "r²SCAN+rVV10": [-0.07, 1.25, 0.2, 2.3, 3.7], "optB88-vdW": [0.13, 1.44, -1.8, 0.6, 2.3], "RPBE": [0.25, 1.5, -2.4, 0.1, 1.9], "bonds_at_the_saddle": "C–H 1.75 Å", "log10_prefactor": 13.3}, {"step": "(Cp)* + H* → CpH*", "times": "1/2", "rev-vdW-DF2": [-0.36, 0.89, 3.7, 5.2, 6.3], "r²SCAN+rVV10": [-0.34, 0.99, 2.6, 4.3, 5.6], "optB88-vdW": [-0.31, 0.96, 2.9, 4.6, 5.8], "RPBE": [-0.25, 0.92, 3.3, 4.9, 6.1], "bonds_at_the_saddle": "C–H 1.33 Å", "log10_prefactor": 13.0}, {"step": "CpH* → CpH(g)", "times": "1/2", "rev-vdW-DF2": [1.46, 1.46, 3.5, 6.1, 7.8], "r²SCAN+rVV10": [1.65, 1.65, 1.5, 4.4, 6.4], "optB88-vdW": [1.48, 1.48, 3.3, 5.9, 7.7], "RPBE": [0.45, 0.45, 13.0, 13.1, 13.1], "log10_prefactor": 18.9}, {"step": "NO* → N* + O*", "rev-vdW-DF2": [-1.26, 0.35, 10.1, 10.7, 11.1], "r²SCAN+rVV10": [-1.3, 0.4, 9.6, 10.3, 10.8], "optB88-vdW": [-1.36, 0.35, 10.0, 10.7, 11.1], "RPBE": [-1.35, 0.37, 9.8, 10.5, 11.0], "bonds_at_the_saddle": "N–O 1.80 Å", "log10_prefactor": 13.8}, {"step": "Ni* → Ni(s)", "reaction_energy_eV": {"rev-vdW-DF2": 0.28, "r²SCAN+rVV10": 0.28, "optB88-vdW": 0.23, "RPBE": 0.4}}, {"step": "1/2 Ni(s) + Si* → 1/2 NiSi2(s)", "times": "2", "reaction_energy_eV": {"rev-vdW-DF2": -0.59, "r²SCAN+rVV10": -0.73, "optB88-vdW": -0.47, "RPBE": -0.49}}]}, {"dose": "SiH4", "sum": "1/2 cyclo[CCHCHCHCH]* + 2 SiH4(g) + N* → 1/2 CpH(g) + 2 H2(g) + NH3(g) + 2 Si*", "steps": [{"step": "SiH4(g) → SiH4*", "times": "2", "rev-vdW-DF2": [-0.21, 0.0, 5.2, 5.1, 5.1], "r²SCAN+rVV10": [-0.2, 0.0, 5.2, 5.1, 5.1], "optB88-vdW": [-0.26, 0.0, 5.2, 5.1, 5.1], "RPBE": [0.09, 0.09, 3.0, 3.4, 3.7]}, {"step": "SiH4* → SiH3* + H*", "times": "2", "rev-vdW-DF2": [-0.73, 0.81, 3.7, 5.1, 6.1], "r²SCAN+rVV10": [-0.96, 0.76, 4.3, 5.5, 6.5], "optB88-vdW": [-0.71, 0.89, 2.9, 4.5, 5.5], "RPBE": [-0.6, 0.96, 2.2, 3.8, 5.0], "bonds_at_the_saddle": "Si–H 1.74 Å", "log10_prefactor": 12.3}, {"step": "SiH3* → SiH2* + H*", "times": "2", "rev-vdW-DF2": [0.04, 0.74, 4.7, 6.0, 6.9], "r²SCAN+rVV10": [-0.04, 0.82, 3.8, 5.2, 6.3], "optB88-vdW": [0.12, 0.84, 3.6, 5.1, 6.1], "RPBE": [0.11, 0.83, 3.7, 5.1, 6.2], "bonds_at_the_saddle": "Si–H 1.59 Å", "log10_prefactor": 12.5}, {"step": "SiH2* → SiH* + H*", "times": "2", "rev-vdW-DF2": [-0.1, 0.39, 9.5, 10.1, 10.5], "r²SCAN+rVV10": [-0.14, 0.42, 9.1, 9.8, 10.3], "optB88-vdW": [-0.12, 0.42, 9.2, 9.9, 10.3], "RPBE": [-0.13, 0.37, 9.7, 10.3, 10.7], "bonds_at_the_saddle": "Si–H 1.98 Å", "log10_prefactor": 13.5}, {"step": "SiH* → Si* + H*", "times": "2", "note": "Its lowest proposed path only rose, with no saddle, so the barrier is a lower bound for that path.", "rev-vdW-DF2": [-0.28, 0.14, 11.8, 12.0, 12.2], "r²SCAN+rVV10": [-0.3, 0.19, 11.3, 11.6, 11.8], "optB88-vdW": [-0.32, 0.14, 11.8, 12.0, 12.2], "RPBE": [-0.33, 0.14, 11.8, 12.0, 12.1], "log10_prefactor": 13.2}, {"step": "cyclo[CCHCHCHCH]* + H* → (Cp)*", "times": "1/2", "rev-vdW-DF2": [-0.08, 1.25, 0.3, 2.6, 4.2], "r²SCAN+rVV10": [0.07, 1.33, -0.5, 1.9, 3.6], "optB88-vdW": [-0.13, 1.31, -0.4, 2.0, 3.7], "RPBE": [-0.25, 1.25, 0.3, 2.5, 4.2], "bonds_at_the_saddle": "C–H 1.75 Å", "log10_prefactor": 13.6}, {"step": "(Cp)* + H* → CpH*", "times": "1/2", "values": "as above"}, {"step": "CpH* → CpH(g)", "times": "1/2", "values": "as above"}, {"step": "2 H* → H2*", "times": "2", "rev-vdW-DF2": [0.52, 1.32, 0.0, 2.3, 3.9], "r²SCAN+rVV10": [0.79, 1.58, -2.8, 0.0, 1.9], "optB88-vdW": [0.54, 1.36, -0.5, 1.9, 3.5], "RPBE": [0.45, 1.36, -0.5, 1.9, 3.5], "bonds_at_the_saddle": "H–H 1.08 Å", "log10_prefactor": 13.9}, {"step": "H2* → H2(g)", "times": "2", "rev-vdW-DF2": [0.05, 0.05, 11.3, 11.2, 11.1], "r²SCAN+rVV10": [0.04, 0.04, 11.4, 11.3, 11.2], "optB88-vdW": [0.06, 0.06, 11.1, 11.1, 11.0], "RPBE": [-0.02, 0.0, 12.0, 11.8, 11.6], "log10_prefactor": 11.6}, {"step": "H* + O* → OH*", "times": "3", "rev-vdW-DF2": [-0.78, 0.72, 5.7, 6.9, 7.8], "r²SCAN+rVV10": [-0.86, 0.81, 4.8, 6.1, 7.1], "optB88-vdW": [-0.68, 0.81, 4.7, 6.1, 7.1], "RPBE": [-0.75, 0.88, 4.0, 5.5, 6.6], "bonds_at_the_saddle": "O–H 1.48 Å", "log10_prefactor": 13.3}, {"step": "OH* + N* → NH* + O*", "rev-vdW-DF2": [0.07, 0.07, 11.8, 12.0, 12.2], "r²SCAN+rVV10": [0.1, 0.1, 11.4, 11.7, 11.9], "optB88-vdW": [0.07, 0.07, 11.7, 12.0, 12.1], "RPBE": [0.09, 0.09, 11.6, 11.8, 12.0], "bonds_at_the_saddle": "N–H 1.28 Å, H–O 1.25 Å", "log10_prefactor": 12.6}, {"step": "NH* + OH* → NH2* + O*", "rev-vdW-DF2": [-0.09, 0.15, 11.4, 11.5, 11.6], "r²SCAN+rVV10": [-0.2, 0.05, 12.5, 12.4, 12.3], "optB88-vdW": [-0.12, 0.2, 10.9, 11.1, 11.2], "RPBE": [-0.26, 0.21, 10.8, 11.0, 11.1], "bonds_at_the_saddle": "N–H 1.29 Å, H–O 1.24 Å", "log10_prefactor": 12.8}, {"step": "NH2* + OH* → NH3* + O*", "note": "Its lowest proposed path had no saddle. Any further barrier is the height of a pose on that path over the lowest one.", "rev-vdW-DF2": [1.05, 1.05, 0.9, 3.0, 4.5], "r²SCAN+rVV10": [1.22, 1.22, -0.9, 1.5, 3.3], "optB88-vdW": [1.05, 1.05, 0.9, 3.1, 4.6], "RPBE": [1.02, 1.02, 1.2, 3.3, 4.8], "log10_prefactor": 12.3}, {"step": "NH3* → NH3(g)", "rev-vdW-DF2": [0.78, 0.78, 8.1, 9.3, 10.1], "r²SCAN+rVV10": [0.95, 0.95, 6.2, 7.7, 8.8], "optB88-vdW": [0.75, 0.75, 8.3, 9.5, 10.3], "RPBE": [0.38, 0.38, 12.3, 12.8, 13.1], "log10_prefactor": 16.1}]}, {"dose": "H2", "sum": "H2(g) + O* → H2O(g)", "steps": [{"step": "H2(g) → H2*", "rev-vdW-DF2": [-0.05, 0.0, 5.8, 5.7, 5.7], "r²SCAN+rVV10": [-0.04, 0.0, 5.8, 5.7, 5.7], "optB88-vdW": [-0.06, 0.0, 5.8, 5.7, 5.7], "RPBE": [0.02, 0.02, 5.8, 5.7, 5.7]}, {"step": "H2* → 2 H*", "rev-vdW-DF2": [-0.52, 0.8, 1.8, 3.0, 3.9], "r²SCAN+rVV10": [-0.79, 0.79, 1.9, 3.2, 4.0], "optB88-vdW": [-0.54, 0.83, 1.5, 2.8, 3.7], "RPBE": [-0.45, 0.91, 0.6, 2.1, 3.1], "bonds_at_the_saddle": "H–H 1.08 Å", "log10_prefactor": 10.1}, {"step": "H* + O* → OH*", "values": "as above"}, {"step": "OH* + H* → H2O*", "rev-vdW-DF2": [1.16, 1.65, -4.2, -1.2, 0.8], "r²SCAN+rVV10": [1.35, 1.85, -6.3, -3.0, -0.6], "optB88-vdW": [1.26, 1.77, -5.5, -2.4, -0.1], "RPBE": [1.13, 1.73, -5.1, -2.0, 0.2], "bonds_at_the_saddle": "O–H 1.32 Å", "log10_prefactor": 13.2}, {"step": "H2O* → H2O(g)", "rev-vdW-DF2": [0.26, 0.26, 12.7, 13.0, 13.1], "r²SCAN+rVV10": [0.35, 0.35, 11.8, 12.2, 12.5], "optB88-vdW": [0.25, 0.25, 12.9, 13.1, 13.1], "RPBE": [-0.05, 0.0, 13.0, 13.1, 13.1], "log10_prefactor": 15.3}]}]}, "competing_reactions": {"fastest_steps_of_each_reactant_and_ligand": {"NiCp(NO)*": [{"step": "NiCp(NO)* → Ni(NO)* + (Cp)*", "rev-vdW-DF2": [0.02, 0.23, 10.9, 11.3, 11.6], "r²SCAN+rVV10": [0.13, 0.38, 9.4, 10.1, 10.6], "optB88-vdW": [0.14, 0.29, 10.4, 10.9, 11.3], "RPBE": [-0.3, 0.17, 11.6, 11.9, 12.1], "bonds_at_the_saddle": "Ni–C 2.22 Å", "log10_prefactor": 13.4}, {"step": "NiCp(NO)* → Ni(Cp)* + NO*", "values": "as above"}, {"step": "NiCp(NO)* → NiCp(NO)(g)", "rev-vdW-DF2": [1.54, 1.54, 1.3, 4.1, 6.0], "r²SCAN+rVV10": [1.83, 1.83, -1.8, 1.5, 3.8], "optB88-vdW": [1.71, 1.71, -0.5, 2.6, 4.7], "RPBE": [0.19, 0.19, 13.0, 13.1, 13.1], "log10_prefactor": 17.7}], "SiH4*": [{"step": "SiH4* → SiH4(g)", "rev-vdW-DF2": [0.21, 0.21, 12.0, 12.1, 12.2], "r²SCAN+rVV10": [0.2, 0.2, 12.0, 12.2, 12.3], "optB88-vdW": [0.26, 0.26, 11.4, 11.7, 11.9], "RPBE": [-0.09, 0.0, 13.0, 13.1, 13.1], "log10_prefactor": 14.0}, {"step": "SiH4* → SiH3* + H*", "values": "as above"}], "H2*": [{"step": "H2* → H2(g)", "values": "as above"}, {"step": "H2* → 2 H*", "values": "as above"}], "(Cp)*": [{"step": "(Cp)* → cyclo[CCHCHCHCH]* + H*", "values": "as above"}, {"step": "(Cp)* → CHCHCHCHCH*", "rev-vdW-DF2": [0.44, 1.66, -4.8, -1.9, 0.2], "r²SCAN+rVV10": [0.29, 1.63, -4.4, -1.5, 0.5], "optB88-vdW": [0.39, 1.69, -5.1, -2.1, 0.0], "RPBE": [0.52, 1.88, -7.1, -3.8, -1.4], "bonds_at_the_saddle": "C–C 2.45 Å", "log10_prefactor": 12.8}], "NO*": [{"step": "NO* → N* + O*", "values": "as above"}, {"step": "NO* → NO(g)", "rev-vdW-DF2": [1.63, 1.63, 0.4, 3.3, 5.4], "r²SCAN+rVV10": [1.42, 1.42, 2.7, 5.2, 7.0], "optB88-vdW": [1.77, 1.77, -1.0, 2.2, 4.4], "RPBE": [0.96, 0.96, 7.6, 9.3, 10.4], "log10_prefactor": 17.7}]}, "the_precursor_alone": {"about": "One dose and purge of the precursor on the clean face at 400 °C, in rev-vdW-DF2's simulation.", "gases_given_off_less_taken_up_per_nm2": {"NiCp(NO)(g)": -3.6, "CpH(g)": 1.2, "NH3(g)": 0.0075}, "left_on_each_nm2": {"O*": 3.6, "N*": 3.6, "cyclo[CH(Si)CHCHCHCH]*": 1.3, "cyclo[CCHCHCHCH]*": 1.2, "Si*": 0.092}, "one_of_its_routes": "NiSi2(s) + NiCp(NO)(g) → 2 NiSi(s) + 1/2 CpH(g) + 1/2 cyclo[CCHCHCHCH]* + N* + O*", "steps": [{"step": "NiCp(NO)(g) → NiCp(NO)*", "values": "as above"}, {"step": "NiCp(NO)* → Ni(Cp)* + NO*", "values": "as above"}, {"step": "Ni(Cp)* → Ni* + (Cp)*", "values": "as above"}, {"step": "(Cp)* → cyclo[CCHCHCHCH]* + H*", "times": "1/2", "values": "as above"}, {"step": "(Cp)* + H* → CpH*", "times": "1/2", "values": "as above"}, {"step": "CpH* → CpH(g)", "times": "1/2", "values": "as above"}, {"step": "NO* → N* + O*", "values": "as above"}, {"step": "Ni* → Ni(s)", "values": "as above"}, {"step": "NiSi2(s) → NiSi(s) + Si*", "times": "2", "reaction_energy_eV": {"rev-vdW-DF2": 0.1, "r²SCAN+rVV10": 0.3, "optB88-vdW": -0.01, "RPBE": 0.04}}, {"step": "1/2 Ni(s) + Si* → 1/2 NiSi2(s)", "times": "2", "values": "as above"}]}, "by_thermodynamics": {"about": "Each reactant's most favourable overall reaction by itself or with the film, whatever its rate, among the calculated solids and this network's gases, by rev-vdW-DF2's free energy at 300 °C.", "NiCp(NO)": {"reaction": "29/4 NiSi2(s) + NiCp(NO)(g) → 1/4 Si3N4(s) + 33/4 NiSi(s) + 1/2 SiO2(s) + 5 SiC(s) + 5/2 H2(g)", "electronic energy, and free energy at 200, 300 and 400 °C with each gas at 1 bar, in eV": {"rev-vdW-DF2": [-11.01, -11.57, -11.58, -11.6], "r²SCAN+rVV10": [-11.42, -11.98, -11.99, -12.01], "optB88-vdW": [-11.86, -12.43, -12.44, -12.45], "RPBE": [-8.03, -8.59, -8.6, -8.62]}, "agreement": "The functionals agree on the sign at 300 °C, where they differ by up to 3.84 eV, or 34% of its mean size."}, "SiH4": {"reaction": "SiH4(g) → Si(s) + 2 H2(g)", "electronic energy, and free energy at 200, 300 and 400 °C with each gas at 1 bar, in eV": {"rev-vdW-DF2": [-0.24, -0.74, -0.84, -0.94], "r²SCAN+rVV10": [-0.18, -0.69, -0.78, -0.88], "optB88-vdW": [-0.2, -0.7, -0.8, -0.9], "RPBE": [0.0, -0.51, -0.6, -0.7]}, "agreement": "The functionals agree on the sign at 300 °C, where they differ by up to 0.24 eV, or 32% of its mean size."}, "H2": "none"}, "decomposition_in_the_gas": {"method": "Single points in Gaussian bases in our DFT code, on PBE0-D3(BJ) structures, for the single steps that a search with the learned potential OrbMol-v2 found likeliest. Saddles have transition-state theory's rates, and bonds that break without one a ceiling, from rejoining at every collision. The rates are for 10 Pa of the vapour in 100 Pa of N2, and are forward ones alone, so less is lost where the products rejoin. Surfaces, chains and routes of several steps aren't counted, and can be far faster. Against 5 measured rates of silanes' and aluminium alkyls' eliminations at high pressure, the rates were off by a mean factor of 18.1 in ωB97M-V, 19.8 in PBE0-D3(BJ) and 86.0 in r²SCAN-D4. As free-energy barriers, in ωB97M-V, 8 differences between them of over 0.2 eV (0.68 on average) were 29% off, and 100% had the right sign. So ωB97M-V missed our pass mark (tenfold, with differences under 50% off and 85% right in sign). No transition metal's rate was checked, nor the slowing at low pressure. These rates aren't in the simulation.", "NiCp(NO)": {"fastest_at_400_°C": "NiCp(NO) → NiCp + NO", "doubts": ["Some of these results are doubtful; see the notes after them."], "log10 of a ceiling on the calculated channels' forward rate per second at 200, 300 and 400 °C": {"ωB97M-V": [-5.5, -1.3, 1.3], "PBE0-D3(BJ)": [-10.2, -5.0, -1.4], "r²SCAN-D4": [-22.2, -14.8, -9.7], "ωB97M(2)": [-17.9, -11.3, -6.7], "CCSD(T)": [-17.3, -10.8, -6.3]}, "notes_on_the_results": {"doubts": ["ωB97M-V's energy of NiCp(NO) → NiCp + NO is 108 kJ/mol below CCSD(T)'s 351 (both electronic), so the main value is unsure."]}}, "SiH4": {"fastest_at_400_°C": "SiH4 → SiH2 + H2", "doubts": ["This molecule is one of the check's. At 837 °C and high pressure, ωB97M-V's rate for single molecules is 7.4 times too slow."], "log10 of the calculated channels' forward rate per second at 200, 300 and 400 °C": {"ωB97M-V": [-13.9, -9.4, -6.3], "PBE0-D3(BJ)": [-14.8, -10.2, -6.9], "r²SCAN-D4": [-15.2, -10.5, -7.2], "ωB97M(2)": [-14.9, -10.2, -7.0], "CCSD(T)": [-14.4, -9.8, -6.7]}}, "H2": {"fastest_at_400_°C": "H2 → 2 H", "log10 of a ceiling on the calculated channels' forward rate per second at 200, 300 and 400 °C": {"ωB97M-V": [-39.8, -31.6, -25.8], "PBE0-D3(BJ)": [-38.0, -30.1, -24.5], "r²SCAN-D4": [-39.4, -31.3, -25.6], "ωB97M(2)": [-39.8, -31.6, -25.8], "CCSD(T)": [-40.2, -31.9, -26.1]}}}}, "simulated_growth": {"about": "Simulated every 25 °C. Growth is the metal's atoms a nm² in the last cycle, and counts from 0.15. It's unlimited, as in chemical vapour deposition, if it's over 30 or if a dose of the precursor by itself still deposits over a quarter as much after 200 to 1,900 s of it, on the shared steps, which lack any traps or routes that this cycle's add. That deposit may then still be changing, by tenfold or more. What one reactant deposits otherwise is named at about that share, and etching is a net loss of the metal. Such rates assume an endless supply of gas. Self-limited growth needn't be saturated, since the cycle may clear the residues that stop a reactant by itself. A window is where growth is self-limited, the metal's share of the deposit is within 9 at.% of the film's, the precursor doesn't go on depositing with its residues, and no foreign solid is named. One is named only if it's favoured at the end of every dose (in unlimited growth, of the precursor's), among the elements and the incomplete set of compounds, nearly all binary, that were calculated. The face also has to hold over one atom a nm² of each of its foreign elements, even if only in whole ligands, so a solid may be favoured within a window too. Of several, the one that gains most for each of its atoms is named, though another may be more stable. All four functionals put every checked deposition from a halide, a carbonyl or RuO4 too far uphill, by about half of its enthalpy's mean size, so a lack of growth, or etching, may be false even where they agree.", "doubt": "Any metal from the precursor by itself grows at this compound face's rates, though it would soon cover the face, so such growth may be false. The precursor's carbon has no sink in the model's main runs, so any that stays shuts the face, and limits the growth by assumption. A lack of deposition by the precursor alone, or a window's upper end, is therefore no sign that it's stable. In the other limit, if its carbon can also become graphite with no barrier, which may be too easy, the precursor alone still stops up to 650 °C in rev-vdW-DF2. Other residues, or fragments that don't reach bare C, can still shut the face, so that is no sign of stability either. At 350 °C in r²SCAN+rVV10 the cycles don't settle, but swing, and their mean is given. Such swings need the model's uniform layer, and may not be real. Near or below the simulated amounts of N* and O*, DFT's layers rebuild the face or react, so their saturation is unsure, and a real face may go on reacting.", "rev-vdW-DF2": {"outcomes": {"50 to 200 °C": "no growth of NiSi2, with solid Si3N4 favoured", "225 to 450 °C": "no growth of NiSi2, with solid SiO2 favoured", "475 to 650 °C": "self-limited growth, with solid SiO2 favoured"}, "°C": [100, 150, 200, 250, 300, 350, 400], "Ni in a cycle": [0, 0, 0.045, 0, 0, 0.0065, 0.025], "Si in a cycle": [0, 0, 0.062, 0, 0.0061, 0.013, 0.049], "Ni from the precursor alone, with no sink for its carbon": [0, 0, 0, 0, 0, 0, 0], "Ni from the precursor alone, if its residues can form solids, and its carbon graphite, with no barrier": [0, 0, 0, 0, 0, 0, 0], "still_changing_in_the_last_cycle": "225 to 250 °C", "earlier_cycles_that_did_grow_where_the_last_doesn't,_if_ten_or_more": {"250 °C": 33, "275 °C": 19, "300 °C": 11}, "C left in broken ligands by its first dose": [14, 14, 16, 18, 14, 13, 12], "at_400_°C_where_the_cycles_give_no_growth": {"left_on_each_nm2": {"Si*": 16, "O*": 11}, "most_limiting_step": "OH* + H* → H2O*, in the dose and purge of H2. Its barrier on the bare face is 1.65 eV. Made ten times faster both ways, it raises the growth a few cycles later from 0.025 to 0.38, the most of 15 tried that pile up no residue. Over the last 20 of 200 more cycles the mean growth is 0.41 with that haste, and 0.025 without."}}, "r²SCAN+rVV10": {"outcomes": {"50 to 175 °C": "no growth of NiSi2, with solid Si3N4 favoured", "200 to 425 °C": "no growth of NiSi2, with solid SiO2 favoured", "450 to 650 °C": "self-limited growth, with solid SiO2 favoured"}, "°C": [100, 150, 200, 250, 300, 350, 400], "Ni in a cycle": [0, 0.0076, 0.045, 0, 0.095, 0.11, 0.089], "Si in a cycle": [0, 0, 0.094, 0, 0.19, 0.22, 0.18], "Ni from the precursor alone, with no sink for its carbon": [0, 0, 0, 0, 0, 0, 0], "Ni from the precursor alone, if its residues can form solids, and its carbon graphite, with no barrier": [0, 0, 0, 0, 0, 0, 0], "still_changing_in_the_last_cycle": "175 to 250 °C", "earlier_cycles_that_did_grow_where_the_last_doesn't,_if_ten_or_more": {"200 °C": 39, "225 °C": 24, "250 °C": 16, "275 °C": 12, "375 °C": 12}, "where_the_layer_swings_from_cycle_to_cycle_so_that_the_last_ones'_mean_is_given": "300 to 350 °C", "C left in broken ligands by its first dose": [13, 15, 18, 18, 18, 16, 14], "at_400_°C_where_the_cycles_give_no_growth": {"left_on_each_nm2": {"Si*": 16, "O*": 11, "OH*": 0.053}, "most_limiting_step": "OH* + H* → H2O*, in the dose and purge of H2. Its barrier on the bare face is 1.85 eV. Made ten times faster both ways, it raises the growth a few cycles later from 0.089 to 0.72, the most of 14 tried that pile up no residue. Over the last 20 of 200 more cycles the mean growth is 0.92 with that haste, and 0.089 without."}}, "optB88-vdW": {"outcomes": {"50 to 225 °C": "no growth of NiSi2, with solid Si3N4 favoured", "250 to 575 °C": "no growth of NiSi2, with solid SiO2 favoured", "600 to 650 °C": "self-limited growth, with solid SiO2 favoured"}, "°C": [100, 150, 200, 250, 300, 350, 400], "Ni in a cycle": [0, 0, 0.025, 0, 0, 0, 0], "Si in a cycle": [0, 0, 0.027, 0.033, 0, 0, 0.0053], "Ni from the precursor alone, with no sink for its carbon": [0, 0, 0, 0, 0, 0, 0], "Ni from the precursor alone, if its residues can form solids, and its carbon graphite, with no barrier": [0, 0, 0, 0, 0, 0, 0], "still_changing_in_the_last_cycle": "200 and 250 °C", "earlier_cycles_that_did_grow_where_the_last_doesn't,_if_ten_or_more": {"275 °C": 36, "300 °C": 19, "325 °C": 12}, "C left in broken ligands by its first dose": [14, 14, 14, 16, 18, 14, 13], "at_400_°C_where_the_cycles_give_no_growth": {"left_on_each_nm2": {"Si*": 16, "O*": 11}, "most_limiting_step": "OH* + H* → H2O*, in the dose and purge of H2. Its barrier on the bare face is 1.77 eV. Made ten times faster both ways, it raises the growth a few cycles later from 0.0026 to 0.0075, the most of 14 tried that pile up no residue. Over the last 20 of 200 more cycles the mean growth is 0.0083 with that haste, and 0.0026 without."}}, "RPBE": {"outcomes": {"50 to 150 °C": "no growth of NiSi2", "175 to 300 °C": "no growth of NiSi2, with solid Si3N4 favoured", "325 °C": "no growth of NiSi2, with solid SiO2 favoured", "350 °C": "no growth of NiSi2, with solid C favoured", "375 to 475 °C": "no growth of NiSi2, with solid SiO2 favoured", "500 to 625 °C": "self-limited growth, off the film's composition, with solid C favoured", "650 °C": "self-limited growth, off the film's composition"}, "°C": [100, 150, 200, 250, 300, 350, 400], "Ni in a cycle": [0, 0, 0, 0, 0.0053, 0.017, 0.015], "Si in a cycle": [0, 0, 0, 0, 0, 0.015, 0.0058], "Ni from the precursor alone, with no sink for its carbon": [0, 0, 0, 0, 0, 0.012, 0.005], "Ni from the precursor alone, if its residues can form solids, and its carbon graphite, with no barrier": [0, 0, 0, 0, 0, 0.011, 0], "still_changing_in_the_last_cycle": "350, 400 and 500 °C", "earlier_cycles_that_did_grow_where_the_last_doesn't,_if_ten_or_more": {"400 °C": 42}, "C left in broken ligands by its first dose": [0, 0, 0.046, 0.91, 2.3, 3.5, 4.4], "at_400_°C_where_the_cycles_give_no_growth": {"left_on_each_nm2": {"O*": 7.1, "Ni*": 4.6, "Ni(cyclo[CCHCHCHCH])*": 0.81, "OH*": 0.14}, "most_limiting_step": "The face is still slowly filling with O, of which the doses remove less than they bring."}}, "rev-vdW-DF2, if every adsorbate crowds every other": {"50 to 500 °C": "no growth of NiSi2, with solid Si3N4 favoured", "525 °C": "no growth of NiSi2, with solid SiO2 favoured", "550 °C": "self-limited growth, off the film's composition, with solid SiO2 favoured", "575 to 625 °C": "no growth of NiSi2", "650 °C": "self-limited growth; the precursor by itself deposits more if its residues can form Ni3C (which is unstable to its elements at 300 °C, and so stands for an impure film)"}}, "one_simulated_cycle": {"about": "Cycle 100 of rev-vdW-DF2's simulation at 475 °C, on each nm². Only the largest amounts are given.", "doses": [{"dose": "NiCp(NO)", "gases_given_off_less_taken_up": {"NiCp(NO)(g)": -0.2, "CpH(g)": 0.051}, "left_after_its_purge": {"Si*": 15, "O*": 10, "CHCHC*": 0.23, "N*": 0.19, "cyclo[CH(Si)CHCHCHCH]*": 0.086, "cyclo[CCHCHCHCH]*": 0.065}, "change_in_solids": {"NiSi2(s)": 0.2}}, {"dose": "SiH4", "gases_given_off_less_taken_up": {"H2(g)": 0.41, "SiH4(g)": -0.4, "NH3(g)": 0.19, "CpH(g)": 0.14, "C2H2(g)": 0.015, "H2O(g)": 0.0053}, "left_after_its_purge": {"Si*": 16, "O*": 10, "CHCHC*": 0.24}, "change_in_solids": {}}, {"dose": "H2", "gases_given_off_less_taken_up": {"H2(g)": -0.21, "H2O(g)": 0.19, "CH3CHCH2(g)": 0.011}, "left_after_its_purge": {"Si*": 16, "O*": 10, "CHCHC*": 0.23}, "change_in_solids": {}}]}, "simulated_window_up_to_400_°C": {"rev-vdW-DF2": "none", "r²SCAN+rVV10": "none", "optB88-vdW": "none", "RPBE": "none", "agreement": "No functional has one.", "rev-vdW-DF2, if every adsorbate crowds every other": "none"}}